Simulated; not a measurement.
{"formula": "C9H5N2NiS2", "space_group": "C2/c", "property": "magnetic ground state among collinear orders", "method": {"name": "r²SCAN+rVV10", "program": "dft", "known_error": "On insulators without a U in our tests, it told rightly whether a magnet has a net moment or is an antiferromagnet in 124 of 135, missed measured ordered moments by 0.4 μB on average, and gave an order to 9 of 22 that really have none. Its competing phases and elements may have used any of our builds. Put on one zero, their energies agreed within 0.13 meV per atom in nine of ten, but about one magnetic run in fifty ended in another state."}, "notes": ["The moments are spins alone, and a site's is that within a sphere whose radius is about 0.4 of its atom's shortest bond.", "A label such as S1 counts that element's sites, in the structure's order.", "Without a U, the gap in r²SCAN+rVV10 of a compound with moments on an open d shell can be several times too narrow."], "caution": "Some of these results are doubtful; see the notes after them.", "structure": {"cell": {"a": 17.111, "b": 8.309, "c": 14.303, "beta": 109.23}, "sites": [["Ni", "8f", 0.098, 0.2493, 0.1607], ["C", "8f", 0.0159, 0.0353, 0.8784], ["C", "8f", 0.047, 0.1916, 0.8753], ["C", "8f", 0.0675, 0.0902, 0.4228], ["C", "8f", 0.129, 0.4895, 0.1768], ["C", "8f", 0.1533, 0.0681, 0.4688], ["C", "8f", 0.1632, 0.4158, 0.2712], ["C", "8f", 0.1655, 0.4175, 0.1094], ["C", "8f", 0.2159, 0.2906, 0.2605], ["C", "8f", 0.2189, 0.2943, 0.1609], ["N", "8f", 0.072, 0.32, 0.8705], ["N", "8f", 0.2241, 0.0523, 0.5063], ["H", "8f", 0.0829, 0.4162, 0.6587], ["H", "8f", 0.1475, 0.4437, 0.3364], ["H", "8f", 0.1513, 0.4474, 0.0323], ["H", "8f", 0.2467, 0.2875, 0.8695], ["H", "8f", 0.2483, 0.2067, 0.3179], ["S", "8f", 0.0289, 0.2819, 0.4196], ["S", "8f", 0.0885, 0.0016, 0.6793]], "relaxed_in": "r²SCAN+rVV10", "starting_structure": "a measured one from the Crystallography Open Database"}, "values": {"magnetic_order": "antiferromagnetic", "kind_of_order_is_decided_in_this_method": true, "net_moment_μB_per_formula_unit": 0.0, "site_moments_μB": {"Ni": [0.47, -0.47], "S1": [0.04, -0.04], "S2": [0.04, -0.04]}, "list_of_orders": [{"order": "the ground state's order (spins opposed in all of the Ni–Ni pairs at 4.90 Å, none at 6.24 Å, none at 6.26 Å and all at 6.49 Å)", "energy_meV_per_magnetic_atom": -14.1}, {"order": "spins opposed in all of the Ni–Ni pairs at 4.90 Å, all at 6.24 Å, all at 6.26 Å and all at 6.49 Å", "energy_meV_per_magnetic_atom": -13.6}, {"order": "spins opposed in all of the Ni–Ni pairs at 4.90 Å, all at 6.24 Å, none at 6.26 Å and half at 6.49 Å", "energy_meV_per_magnetic_atom": -13.5}, {"order": "spins opposed in all of the Ni–Ni pairs at 4.90 Å, none at 6.24 Å, all at 6.26 Å and half at 6.49 Å", "energy_meV_per_magnetic_atom": -13.2}, {"order": "parallel spins", "energy_meV_per_magnetic_atom": 0}]}, "ground_state": {"method": "r²SCAN+rVV10", "program": "dft", "energy_above_hull_meV_per_atom": 381}, "notes_on_the_results": {"notes": ["By their coarse meshes of k-points, the list's energies can be several meV off.", "Its volume ends 5% smaller than in the measured structure from which it began. The calculation leaves out thermal and zero-point expansion.", "Spins are opposed in all of the Ni–Ni pairs at 4.84 Å and in none at 6.28 Å. The spins form alternating (1 1 −2) layers, 2.7 Å apart.", "This is the lowest state found from 14 collinear starts. The list's distances and energies, per Ni, are from rougher runs with fewer k-points, on the structure relaxed from parallel spins. With the two compared states relaxed and with the full k-points, this state lies 16.5 meV per Ni below parallel spins. The list leaves out further states, from −12.9 up."]}}